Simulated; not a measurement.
{"formula": "CoRh2S4", "space_group": "Fd-3m", "property": "altermagnetism and spin splitting", "method": {"name": "r²SCAN", "program": "dft", "known_error": "Its classing of a given order agreed with a second analysis for all 137 antiferromagnets in our tests, so it is as sure as the calculated order and structure."}, "notes": ["The remaining notes are on the crystal's structure and ground state.", "r²SCAN's large moments can open a gap in a chalcogenide or pnictide of Fe, Co or Ni that is really a metal, as FeSe is, though a real gap may also be over twice as wide.", "r²SCAN can choose the wrong magnetic order, or give one to a crystal that really has none."], "values": {"is_altermagnet": false, "largest_spin_moment_within_a_sphere_μB": 2.11}, "structure": {"origin_choice": 2, "cell": {"a": 9.821}, "sites": [["Co", "8a", 0.125, 0.125, 0.125], ["Rh", "16d", 0.5, 0.5, 0.5], ["S", "32e", 0.2589, 0.2589, 0.2589]], "relaxed_in": "r²SCAN", "starting_structure": "a calculated one from the Materials Project"}, "ground_state": {"method": "r²SCAN", "program": "dft", "energy_above_hull_meV_per_atom": 0, "magnetic_order": "antiferromagnetic"}, "notes_on_the_results": {"notes": ["In the calculated order, spins are opposed in all of the Co–Co pairs at 4.25 Å. The real crystal's pattern can be another.", "It isn't an altermagnet, since an inversion takes one spin's atoms to the other's, which makes the two spins' bands the same at every k-point. None of the orders that were searched is one."]}}